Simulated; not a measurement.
{"formula": "FeSiO3", "space_group": "Pbca", "property": "relaxed structure and ground state", "method": {"name": "r²SCAN+U (U = 2.5 eV on Fe)", "program": "dft", "in_general": "The crystal is relaxed with density functional theory in a plane-wave PAW code, using r²SCAN+U, with spin. That is r²SCAN, a meta-GGA functional, with Dudarev's U of 1.4 eV on Ti, 1 eV on V, 1 eV on Cr, 1.7 eV on Mn, 2.5 eV on Fe, 2.3 eV on Co, 2.4 eV on Ni, 2.7 eV on Mo and 3 eV on W. DFT starts from a learned potential's guess (PET-MAD or PET-OMat) where that lies near the starting structure, and from the starting structure too where the guess goes far. A few collinear magnetic orders are tried wherever a moment survives, and the relaxation keeps the starting symmetry unless such an order, or an order of the orbitals, lowers it. All this is at 0 K, for perfectly ordered crystals, without zero-point energy, spin–orbit coupling or long-range dispersion forces. Each U acts on the metal's d orbitals, made orthogonal to its neighbours' orbitals. Shinagawa et al. fitted the values to oxides' enthalpies and cathodes' voltages (2026, arXiv:2611.35542), and we refitted V's and Fe's to measured enthalpies, since theirs act on other orbitals and are too strong on these. With a U the d electrons can settle in several states. So where a magnetic ion's electrons have a choice of orbitals, or a magnet has little or no gap, the DFT code searches for the lowest state within the cell. Where its orbitals have less symmetry than the crystal, the atoms are free to follow. Bonding puts some charge into orbitals that are formally empty, most often under 0.4 of an electron for each orbital and spin, but up to about 0.75 in those that point at the anions around trivalent or tetravalent Mn or Ni. So a d shell's printed occupations add up to more than its ion's count, by about 0.3 for a divalent ion in an oxide, 1 for a trivalent one, 2 for a tetravalent one, and 2 to 4.5 where it is formally empty.", "caveats": ["The reference energies of O₂, F₂, Cl₂ and each metal with a U, and most values of U, were fitted to measured formation enthalpies, which may have included this crystal's.", "Iron's U was chosen here to suit measured enthalpies, one measured voltage and the measured band gap of Fe₂O₃."]}, "caution": "Some of these results are doubtful; see the notes after them.", "structure": {"cell": {"a": 5.258, "b": 18.475, "c": 9.092}, "sites": [["Fe", "8c", 0.1261, 0.1246, 0.1551], ["Fe", "8c", 0.1297, 0.1226, 0.5126], ["Si", "8c", 0.049, 0.7265, 0.6609], ["Si", "8c", 0.2151, 0.0262, 0.8337], ["O", "8c", 0.0381, 0.6863, 0.1587], ["O", "8c", 0.0562, 0.6863, 0.504], ["O", "8c", 0.0803, 0.552, 0.7039], ["O", "8c", 0.183, 0.1969, 0.7349], ["O", "8c", 0.1918, 0.5662, 0.9807], ["O", "8c", 0.2174, 0.5617, 0.3348]], "relaxed_in": "r²SCAN+U (U = 2.5 eV on Fe)", "starting_structure": "a measured one from the Crystallography Open Database", "before_relaxation": {"space_group": "Pbca", "cell": {"a": 5.239, "b": 18.417, "c": 9.073}, "sites": [["Fe", "8c", 0.1259, 0.1242, 0.1539], ["Fe", "8c", 0.1338, 0.1223, 0.5145], ["Si", "8c", 0.0486, 0.7276, 0.661], ["Si", "8c", 0.211, 0.0268, 0.8346], ["O", "8c", 0.039, 0.6847, 0.166], ["O", "8c", 0.06, 0.6881, 0.5039], ["O", "8c", 0.084, 0.5523, 0.7027], ["O", "8c", 0.182, 0.1977, 0.736], ["O", "8c", 0.193, 0.567, 0.9804], ["O", "8c", 0.215, 0.5611, 0.3374]]}}, "values": {"volume_Å3_per_atom": 11.04, "density_g_per_cm3": 3.97, "formation_energy_eV_per_atom": -2.478, "band_gap_eV": 2.66, "least_direct_gap_eV": 2.66, "magnetic_order": "antiferromagnetic", "net_spin_moment_μB_per_formula_unit": 0.0, "largest_atomic_spin_moment_μB": 3.48}, "measured": ["Measured at an unlisted temperature: a = 5.239 Å, b = 18.417 Å and c = 9.073 Å (Hugh-Jones et al., Physics and Chemistry of Minerals, 1997; COD 9006422). That crystal was made under high pressure. The relaxed volume is 0.9% larger. In the measured cell, the relaxed fractional coordinates put every atom within 0.08 Å of its measured place."], "notes_on_the_results": {"notes": ["Relaxed FeSiO₃: space group Pbca, 80 atoms in the primitive cell, 11.04 Å³ per atom, 3.97 g/cm³", "Neighbours: Fe1 has 6 O at 2.08 to 2.22 Å [FeO₆ octahedron, angles 81 to 98°]. Fe2 has 6 O (4 at 1.99 to 2.14 and 2 at 2.46 to 2.65 Å) [1 more O at 3.09 Å]. Si1 and Si2 have 4 O at 1.60 to 1.67 Å [SiO₄ tetrahedron, angles 101 to 117°]. O1 and O6 have 1 Si at 1.61 to 1.62 Å and 3 Fe at 2.10 to 2.22 Å. O2 and O5 have 1 Si at 1.60 to 1.61 Å and 2 Fe at 1.99 to 2.14 Å. O3 and O4 have 2 Si at 1.64 to 1.67 Å (132 to 139° apart) and 1 Fe at 2.46 to 2.65 Å. The shortest Fe–Si distance is 2.89 Å, Fe–Fe 3.02 Å and Si–Si 3.04 Å.", "Formation energy: −2.478 eV per atom, from Fe's fitted energy, Si (space group Fd-3m) and O₂'s fitted energy.", "Magnetism: antiferromagnetic, with no net moment. Spins are parallel out to 3.25 Å, and opposed in all of the Fe2–Fe2 pairs at 4.74 Å and in all of the Fe1–Fe2 pairs at 4.85 Å. The spins form alternating (010) layers, 4.7 Å apart. The moments within atomic spheres, whose radii are about 0.4 of each atom's shortest bond and so grow with it, are Fe1 ±3.48, Fe2 ±3.37, O1 ±0.07, O2 ±0.07, O5 ±0.06, O6 ±0.07 μB.", "This is the lowest state found from 82 collinear starts. On the structure relaxed from parallel spins, rougher runs with fewer k-points give the states these energies in meV per Fe, by the share of pairs that are opposed: this order (none of Fe1–Fe2 at 3.02 Å, none of Fe1–Fe1 at 3.15 Å, all of Fe2–Fe2 at 4.74 Å and all of Fe1–Fe2 at 4.85 Å), −1.6; none of Fe1–Fe2 at 3.02 Å, none of Fe1–Fe1 at 3.15 Å, none of Fe2–Fe2 at 4.74 Å and all of Fe1–Fe2 at 4.85 Å, −0.8; none of Fe1–Fe2 at 3.02 Å, none of Fe1–Fe1 at 3.15 Å, half of Fe2–Fe2 at 4.74 Å and half of Fe1–Fe2 at 4.85 Å, −0.8; parallel, 0; all of Fe1–Fe2 at 3.02 Å, none of Fe1–Fe1 at 3.15 Å, none of Fe2–Fe2 at 4.74 Å and all of Fe1–Fe2 at 4.85 Å, +5.3. With the full k-points, and relaxed only where that promised a gain, this state lies 1.6 meV per Fe below parallel spins. Relaxing this order promised next to no gain, so its structure is the one to which the parallel start relaxed. The list leaves out further states, from −0.8 up.", "Occupations of the d shells' natural orbitals, out of 1 for each spin, with U = 2.5 eV on Fe: Fe1, majority 1.00 × 3, 0.99 × 2 and minority 0.98, 0.10, 0.09, 0.03 × 2; Fe2, majority 1.00 × 4, 0.98 and minority 0.99, 0.13, 0.05, 0.04 × 2.", "These electrons may settle in several states, and this is the lowest that a search found in this cell.", "Band gap (r²SCAN+U): 2.66 eV, direct, at Γ."]}, "run_times": {"this_calculation": ["The learned potential PET-OMat, first guess at the structure, which DFT may not use (80 atoms): 17 s on 4 vCPUs (AMD EPYC).", "r²SCAN+U single point, 90 runs (spin-polarised): from 21 s (80 atoms, 8 k-points, light settings) to 2.9 min (80 atoms, 40 k-points) on 16 vCPUs, summing to 76 min.", "r²SCAN+U single point (80 atoms, 8 k-points, light settings): 1.8 min on 4 vCPUs (Intel Xeon).", "r²SCAN+U search for the lowest filling of the orbitals, 2 runs (80 atoms, 6 k-points, spin-polarised, light settings): 91 s to 7.9 min each on 16 vCPUs (AMD EPYC).", "r²SCAN+U relaxation (80 atoms, 12 k-points, spin-polarised, 9 steps): 2.4 min on 16 vCPUs (AMD EPYC).", "r²SCAN+U single point with band energies, 2 runs (80 atoms, 40 k-points, spin-polarised): 1.8 min (bands at 4 k-points) and 2.5 min (bands at 22 k-points) on 16 vCPUs (AMD EPYC).", "Together these used 25 vCPU-hours."]}}